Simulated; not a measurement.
{"formula": "CsGaGeO4", "space_group": "P6_3", "property": "Bader charges", "method": {"name": "r²SCAN, with Bader's analysis of the density", "program": "our DFT code", "known_error": "In our tests on over 100 crystals, our DFT code's and VASP's mean charges of an element differed by 0.01 e in the median, and by about 0.3 e at most, in perchlorates, where our DFT code's match a calculation with all the electrons."}, "notes": ["A Bader charge is not an oxidation state: in a salt it's usually smaller, and in an alloy it also counts how the atoms share the space.", "Our own script averages the atoms' charges, and gives any maximum of the density on a bond between two like atoms of a non-metal or metalloid to those atoms.", "The remaining notes are on the crystal's structure and ground state.", "The gap in r²SCAN is typically 20 to 30% too narrow, by our tests."], "structure": {"cell": {"a": 5.508, "c": 9.316}, "sites": [["Cs", "2a", 0, 0, 0], ["Ga", "2b", "1/3", "2/3", 0.1901], ["Ge", "2b", "1/3", "2/3", 0.8064], ["O", "2b", "1/3", "2/3", 0.9934], ["O", "6c", 0.01, 0.6168, 0.7478]], "relaxed_in": "r²SCAN", "starting_structure": "a calculated one, made by putting other elements into a structure from the Materials Project or the Crystallography Open Database and relaxing it with the learned potential PET-OMat"}, "values": {"mean_charges_e": {"Cs": 0.88, "Ga": 2.0, "Ge": 2.51, "O": -1.35}, "mean_basin_volumes_Å3": {"Cs": 33.4, "Ga": 8.8, "Ge": 7.8, "O": 17.2}}, "ground_state": {"method": "r²SCAN", "program": "our DFT code", "energy_above_hull_meV_per_atom": 16, "magnetic_order": "none"}, "notes_on_the_results": {"notes": ["The basins leave out 3% of the cell, where the density is under 0.001 electrons per bohr³."]}, "run_times": {"this_property": ["Our DFT code, r²SCAN single point with Bader charges (14 atoms, 196 k-points): 30 s on 4 vCPUs (Intel Xeon)."]}}